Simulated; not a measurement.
{"formula": "PdAgAu6", "space_group": "P4/mmm", "property": "plasma frequency and Fermi velocity", "method": {"name": "r²SCAN", "program": "The DFT code and BoltzTraP2 26.3.1", "known_error": "In our tests on 28 metals, its plasma frequencies missed the measured ones by 13% in the median and were mostly too high, most of all in the magnets Fe and FeSn, at 1.7 and 2.6 times the measured."}, "notes": ["BoltzTraP2 interpolated the bands from 2415 irreducible k-points. The sums over the Fermi surface are at 300 K, without spin–orbit coupling. The plasma frequency is Drude's, unscreened. All electrons are taken to have one mean free path λ, which isn't calculated. Correlations that make electrons heavier are left out."], "values": {"plasma_frequency_eV": 7.0, "rms_fermi_velocity_1e5_m_per_s": 10.7, "resistivity_times_mean_free_path_1e-16_ohm_m2": 11.6, "lowest_plasma_frequency_eV": 6.78, "highest_plasma_frequency_eV": 7.1, "resistivity_times_mean_free_path_along_best_axis_1e-16_ohm_m2": 11.2, "resistivity_times_mean_free_path_along_worst_axis_1e-16_ohm_m2": 12.4}, "structure": {"cell": {"a": 5.768, "c": 4.119}, "sites": [["Pd", "1a", 0, 0, 0], ["Ag", "1c", 0.5, 0.5, 0], ["Au", "2f", 0, 0.5, 0], ["Au", "4k", 0.248, 0.248, 0.5]], "relaxed_in": "r²SCAN", "starting_structure": "a calculated one from the Alexandria database"}, "ground_state": {"method": "r²SCAN", "program": "dft", "energy_above_hull_meV_per_atom": 0, "magnetic_order": "none"}, "notes_on_the_results": {"notes": ["The plasma frequency is 7.10 eV in the ab plane and 6.78 along c, with a root mean square of 7.00. On their own k-mesh, these sums have 0.28 states per eV and atom at the Fermi level.", "The resistivity times λ is 11.2 × 10⁻¹⁶ Ω m² in the ab plane and 12.4 along c, with a harmonic mean of 11.6."]}, "run_times": {"this_property": ["r²SCAN single point with band energies, 2 runs (8 atoms, 320 k-points): 16 s (bands at 64 k-points) and 22 s (bands at 150 k-points) on 4 vCPUs (AMD EPYC).", "r²SCAN single point with band energies, 9 runs (8 atoms, 320 k-points): from 11 s (bands at 371 k-points) to 21 s (bands at 805 k-points) on 16 vCPUs (AMD EPYC), summing to 2.2 min.", "BoltzTraP2, band interpolation and Boltzmann transport, 5 runs (8 atoms): from 9 s (5 bands, 64 irreducible k-points) to 49 s (6 bands, 2,415 irreducible k-points) on 4 vCPUs (AMD EPYC), summing to 99 s.", "Together these used 45 vCPU-minutes."]}}